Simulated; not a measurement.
{"material": "amorphous Ge₃₆Se₆₄", "family": "selector and phase-change alloys", "design": {"base": "Se", "second": "Ge", "second_percent": 36, "third": null, "third_percent": 0, "fourth": null, "fourth_percent": 0}, "nominal_atomic_percent": {"Ge": 36.0, "Se": 64.0}, "method": "One cell of this glass, which learned potentials quenched from the melt and DFT then relaxed. One cell's values scatter about the glass's. The melts were cooled under a load, which was chosen to bring six trial glasses near their measured densities. So fast a quench leaves more disorder than a real glass has, and the composition may really crystallise or unmix. VASP then calculated the cells in r²SCAN+rVV10 at one k-point, without spin. A cell counts as relaxed if no force is over 0.15 eV/Å. A learned potential proposes how the ions follow a strain or a field, and directions in which it slides are pinned. That can leave one cell's modulus a fifth too high. The moduli are Voigt's averages, an upper bound. Neighbours are counted within 0.4 Å of the sum of their covalent radii but not across four-membered rings, and their means are over the atoms. The mean bond length averages each kind of bond's median. The formation energy is from the elements' crystals and molecules, whose runs had their own cutoff and k-meshes, with no correction. The electrons' responses are plain r²SCAN's. The spectrum is of independent electrons on a finer mesh, with the empty bands raised by HSE06's shift. Tauc's line is fitted where α is 100,000 to 400,000 per cm. The index is at 1550 nm, from that spectrum alone. The index leaves out the defects' absorption, below the Tauc gap or under 0.25 eV in r²SCAN. A nearly gapless cell's index can be a fifth from the others'.", "check_against_measurements": {"summary": "Against measurements on chalcogenide films and glasses, this method's mean error, and its root-mean-square error in a change, were: density 3% low and 4% (32 cases, and 1 with no value); Young's modulus 14% low and 20% (32 cases); index 7% high and 11% (18 cases); dielectric constant κ 4% high and 24% (8 cases, and 2 with no value); Tauc gap 22% low and 29% (27 cases). Over amorphous materials of all sorts, they were 1% high and 2% for 50 bond lengths, and 1% high and 13% for 53 coordination numbers. Between like materials the Tauc gap did no better than predicting no change. There were too few cases to judge dielectric constant κ. No formation energy or thermal conductivity was compared.", "properties": {"density": {"bar": "met", "least_change_taken_as_resolved": "10%"}, "Young's modulus": {"bar": "missed, with an error in a change of 20%, against a bar of 13% and 44% for predicting no change", "least_change_taken_as_resolved": "22%"}, "refractive index": {"bar": "missed, with an error in a change of 11%, against a bar of 3.5% and 22% for predicting no change", "least_change_taken_as_resolved": "13%"}, "mean bond length": {"bar": "missed, with an error in a change of 2.7% among films, against a bar of 2% and 22% for predicting no change", "least_change_taken_as_resolved": "4%"}, "mean coordination number": {"bar": "missed, with an error in a change of 13% (15% among films), against a bar of 10% and 69% for predicting no change", "least_change_taken_as_resolved": "17%"}}, "failed": {"Tauc gap, between like materials": "an error in a change of 29%, against a bar of 9% and 24% for predicting no change"}}, "atoms_in_the_cell": {"Ge": 36, "Se": 64}, "density_g_per_cm3": 4.235, "youngs_modulus_gpa": 19.67, "mean_coordination": 2.68, "mean_bond_length_angstrom": 2.385, "formation_energy_ev_per_atom": -0.197, "static_dielectric_constant": 9.156, "refractive_index": 2.566, "tauc_gap_ev": 1.364, "bulk_modulus_gpa": 16.043, "shear_modulus_gpa": 7.591, "electronic_dielectric_constant": 6.397, "hse06_gap_between_levels_at_gamma_ev": 1.487, "failures": [], "structure_from_the_learned_potential": {"cubic_cell_side_angstrom": 14.355, "positions_angstrom": {"Ge": [[9.574, 3.966, 5.836], [6.916, 14.288, 6.615], [7.346, 8.918, 12.559], [13.006, 4.354, 13.594], [6.653, 3.608, 14.287], [2.926, 6.21, 8.778], [6.107, 6.957, 9.831], [9.952, 0.951, 8.216], [10.055, 8.201, 10.482], [6.76, 9.092, 3.942], [1.05, 5.531, 11.662], [5.171, 7.034, 5.717], [2.366, 4.664, 5.642], [2.139, 13.723, 4.373], [12.968, 4.936, 4.612], [5.042, 0.251, 14.345], [10.007, 13.137, 5.438], [7.848, 12.632, 13.754], [10.457, 10.71, 12.37], [1.031, 14.126, 8.078], [3.797, 5.973, 13.932], [12.736, 8.092, 3.1], [10.441, 14.137, 11.749], [13.189, 0.792, 0.624], [11.71, 6.16, 7.743], [5.372, 9.418, 9.266], [1.356, 6.97, 1.039], [4.686, 12.13, 11.789], [10.325, 10.266, 4.385], [5.899, 3.499, 5.76], [14.004, 10.925, 2.374], [1.396, 13.348, 0.555], [9.566, 3.049, 13.478], [2.349, 11.588, 9.327], [13.888, 3.168, 7.623], [4.78, 12.213, 4.454]], "Se": [[6.079, 11.074, 2.829], [9.792, 6.251, 6.331], [4.818, 0.16, 11.992], [14.332, 3.428, 11.862], [7.75, 3.682, 4.286], [5.843, 12.185, 6.544], [8.628, 3.525, 1.244], [6.118, 5.941, 14.33], [6.013, 5.37, 7.192], [10.925, 12.361, 3.387], [2.738, 7.047, 6.087], [5.582, 7.07, 3.392], [9.356, 11.066, 6.386], [0.895, 0.692, 5.898], [12.272, 4.398, 9.169], [6.053, 11.028, 13.526], [4.101, 3.811, 4.24], [2.208, 3.869, 7.874], [3.142, 9.58, 8.35], [0.803, 0.704, 13.44], [5.432, 1.689, 7.221], [11.358, 8.54, 12.472], [8.91, 3.05, 7.89], [3.371, 4.998, 11.808], [0.323, 11.306, 0.087], [0.473, 14.034, 2.693], [8.16, 13.557, 11.615], [9.616, 11.292, 0.169], [13.673, 6.35, 6.359], [7.564, 2.906, 12.204], [11.549, 8.374, 8.648], [7.183, 14.228, 0.976], [14.066, 6.635, 13.557], [3.676, 12.821, 0.788], [10.859, 4.884, 12.715], [3.279, 13.668, 8.664], [8.746, 10.256, 10.681], [2.55, 11.422, 4.757], [2.47, 11.342, 11.713], [6.329, 9.027, 6.293], [4.343, 0.127, 3.913], [11.626, 3.019, 5.061], [8.303, 0.29, 4.745], [13.027, 3.201, 1.248], [10.824, 1.598, 10.336], [5.107, 8.479, 11.617], [11.947, 12.332, 11.506], [0.808, 8.116, 3.044], [11.844, 5.965, 2.782], [2.958, 8.193, 14.164], [14.174, 1.329, 9.329], [0.763, 6.945, 9.847], [0.732, 4.025, 3.998], [2.432, 4.882, 1.203], [11.583, 14.328, 6.798], [4.677, 2.499, 0.703], [12.262, 9.142, 5.158], [10.689, 0.923, 13.842], [8.975, 8.715, 3.172], [8.245, 13.713, 8.511], [0.157, 11.926, 8.5], [12.174, 9.479, 1.34], [5.848, 11.735, 9.778], [8.476, 6.484, 10.621]]}}, "structure_relaxed_by_dft": {"cubic_cell_side_angstrom": 14.433, "positions_angstrom": {"Ge": [[9.753, 4.006, 5.952], [6.957, 0.027, 6.607], [7.444, 8.196, 12.213], [13.145, 4.416, 13.718], [6.694, 3.572, 14.339], [2.96, 6.237, 8.745], [5.132, 6.033, 10.262], [9.978, 0.93, 8.319], [10.134, 8.123, 10.532], [6.964, 9.262, 4.036], [1.137, 5.966, 11.941], [5.423, 7.167, 5.802], [2.549, 4.755, 5.645], [2.2, 13.895, 4.314], [13.149, 5.036, 4.761], [4.979, 0.231, 14.357], [10.053, 13.243, 5.472], [7.639, 12.515, 13.747], [10.288, 10.661, 12.439], [1.035, 14.309, 8.086], [3.817, 5.931, 13.945], [12.909, 8.156, 3.181], [10.38, 14.124, 11.902], [13.268, 0.854, 0.611], [11.896, 6.188, 7.856], [5.377, 9.478, 9.112], [1.205, 6.942, 0.961], [4.608, 12.166, 11.803], [10.484, 10.351, 4.418], [6.067, 3.649, 5.796], [14.139, 11.017, 2.405], [1.342, 13.502, 0.527], [9.648, 2.994, 13.549], [2.3, 11.724, 9.311], [13.994, 3.257, 7.724], [4.896, 12.405, 4.401]], "Se": [[6.395, 11.282, 2.92], [9.972, 6.292, 6.454], [4.712, 0.135, 12.024], [0.111, 3.663, 12.017], [7.949, 3.786, 4.357], [5.73, 12.446, 6.589], [8.68, 3.511, 1.217], [6.138, 5.917, 0.016], [6.259, 5.494, 7.269], [11.052, 12.476, 3.45], [2.972, 7.135, 6.219], [5.717, 7.264, 3.464], [9.41, 11.149, 6.391], [0.984, 0.79, 5.885], [12.384, 4.389, 9.262], [5.863, 10.96, 13.454], [4.306, 3.998, 4.219], [2.473, 3.915, 7.857], [3.117, 9.819, 8.217], [0.783, 0.835, 13.514], [5.503, 1.821, 7.194], [11.295, 8.547, 12.6], [9.041, 3.086, 7.996], [3.531, 4.834, 11.816], [0.211, 11.466, 0.097], [0.451, 14.202, 2.695], [8.116, 13.528, 11.666], [9.408, 11.208, 0.147], [13.882, 6.433, 6.522], [7.63, 2.847, 12.278], [11.759, 8.35, 8.837], [7.103, 14.195, 0.884], [13.546, 6.755, 14.276], [3.597, 12.912, 0.768], [10.974, 4.733, 12.703], [3.248, 13.85, 8.79], [8.725, 10.114, 10.664], [2.661, 11.578, 4.615], [2.381, 11.392, 11.691], [6.598, 9.139, 6.408], [4.418, 0.223, 3.819], [11.847, 3.067, 5.266], [8.372, 0.334, 4.744], [12.978, 3.183, 1.279], [10.838, 1.492, 10.468], [5.018, 8.274, 11.377], [11.842, 12.287, 11.658], [0.888, 8.122, 3.04], [11.927, 6.027, 3.007], [2.868, 8.106, 14.103], [14.206, 1.414, 9.337], [0.95, 6.975, 9.69], [0.841, 4.182, 4.04], [2.367, 4.856, 1.07], [11.61, 14.407, 6.88], [4.686, 2.5, 0.642], [12.42, 9.242, 5.233], [10.728, 0.844, 13.989], [9.141, 8.811, 3.188], [8.225, 13.806, 8.513], [0.119, 12.127, 8.463], [12.222, 9.624, 1.503], [5.796, 11.801, 9.819], [8.454, 6.512, 10.526]]}}, "run_times": ["melt and quench on a learned NEP in LAMMPS, and an anneal on PET-MAD-S 1.6, 6 runs (100 atoms): 1,339 to 1,362 s each on 4 vCPUs (AMD EPYC).", "r²SCAN+rVV10 relaxation in VASP, 6 runs (100 atoms): 632 to 1,674 s each on 16 vCPUs (AMD EPYC, Intel Xeon).", "r²SCAN response to a field in VASP, 4 runs (100 atoms): 1,299 to 1,549 s each on 16 vCPUs (AMD EPYC).", "r²SCAN+rVV10 force constants in VASP, 4 runs (100 atoms): 442 to 627 s each on 16 vCPUs (AMD EPYC, Intel Xeon).", "r²SCAN+rVV10 elastic constants in VASP, 6 runs (100 atoms): 721 to 1,380 s each on 16 vCPUs (AMD EPYC, Intel Xeon).", "HSE06 levels in VASP, 4 runs (100 atoms): 138 to 206 s each on 16 vCPUs (AMD EPYC).", "r²SCAN optical spectrum in VASP, 4 runs (100 atoms): 346 to 585 s each on 16 vCPUs (AMD EPYC, Intel Xeon)."]}